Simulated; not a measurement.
{"formula": "La3AlGe", "space_group": "C2/m", "property": "magnetic ground state among collinear orders", "method": {"name": "r²SCAN", "program": "dft", "known_error": "On metals with no moment on V to Ni or in an f shell in our tests, it told rightly whether a magnet has a net moment or is an antiferromagnet in 4 of 7, gave moments to 7 of 18 that have no magnetic order, and made weak magnets' moments several times too large. Its competing phases and elements may have used any of our builds. Put on one zero, their energies agreed within 0.13 meV per atom in nine of ten, but about one magnetic run in fifty ended in another state."}, "notes": ["The moments are spins alone, and a site's is that within a sphere whose radius is about 0.4 of its atom's shortest bond.", "A label such as La1 counts that element's sites, in the structure's order.", "The polarisation is averaged over about 0.1 eV."], "caution": "Some of these results are doubtful; see the notes after them.", "values": {"magnetic_order": "ferromagnetic", "kind_of_order_is_decided_in_this_method": false, "net_moment_μB_per_formula_unit": 1.02, "magnetisation_T": 0.078, "site_moments_μB": {"La1": 0.13, "La2": 0.09, "La3": 0.16}, "spin_polarisation_at_fermi_level_percent": 48, "list_of_orders": [{"order": "parallel spins", "energy_meV_per_magnetic_atom": 0}, {"order": "spins opposed in all of the La3–La3 pairs at 8.38 Å", "energy_meV_per_magnetic_atom": 1.1}, {"order": "no moments", "energy_meV_per_magnetic_atom": 24}]}, "structure": {"cell": {"a": 16.314, "b": 4.249, "c": 8.833, "beta": 94.77}, "sites": [["La", "4i", 0.0467, 0, 0.1649], ["La", "4i", 0.2356, 0, 0.8226], ["La", "4i", 0.4077, 0, 0.4288], ["Al", "4i", 0.2119, 0, 0.4332], ["Ge", "4i", 0.3919, 0, 0.071]], "relaxed_in": "r²SCAN", "starting_structure": "a calculated one from the Alexandria database"}, "ground_state": {"method": "r²SCAN", "program": "dft", "energy_above_hull_meV_per_atom": 79}, "notes_on_the_results": {"notes": ["By their coarse meshes of k-points, the list's energies can be several meV off.", "Another structure of this formula, one from Alexandria in space group Fmmm, lies 36 meV per atom below the crystal.", "The magnetic order is undecided, since the lowest states are too close to rank with confidence. One of them has opposed spins and no net moment, and the values are for another. DFT often gives a metal weak moments that the real one lacks, so this one's may not be real.", "No state is clearly lower than this one, of those found from 14 collinear starts. The list's distances and energies, per La, are from rougher runs with fewer k-points, on the structure relaxed from parallel spins. With the full k-points, and relaxed only where that promised a gain, the best other state lies 0.5 meV per La higher. One rougher run, whose opposed spins are slight within the atomic spheres, ended 1.1 meV per La above parallel spins, and isn't counted among the other states."]}}